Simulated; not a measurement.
{"formula": "Rb3FeO3", "space_group": "C2/m", "property": "band gap", "method": {"name": "HSE06, without phonons or spin–orbit coupling", "program": "dft", "known_error": "In our tests on 44 magnetic insulators of 3d metals, HSE06 missed the measured gap, mostly an edge of absorption, by 0.7 eV on average, and was usually too wide."}, "notes": ["Excitations within a partly filled d shell can absorb light far below this gap.", "The remaining notes are on the crystal's structure and ground state.", "r²SCAN+U can choose the wrong magnetic order, or give one to a crystal that really has none."], "values": {"band_gap_eV": 3.51, "gap_type": "direct", "valence_top_at": "Γ", "conduction_bottom_at": "Γ", "least_direct_gap_eV": 3.51, "sizes_of_the_largest_moments_within_atomic_spheres_μB": {"Fe": 3.7, "O": 0.22}}, "structure": {"cell": {"a": 7.442, "b": 11.499, "c": 6.794, "beta": 103.62}, "sites": [["Rb", "4g", 0, 0.1899, 0], ["Rb", "4h", 0, 0.2632, 0.5], ["Rb", "4i", 0.3725, 0, 0.1524], ["Fe", "4i", 0.1643, 0, 0.6449], ["O", "4i", 0.0965, 0, 0.3481], ["O", "8j", 0.2144, 0.3672, 0.2351]], "relaxed_in": "r²SCAN+U (U = 2.5 eV on Fe)", "starting_structure": "a calculated one from the Materials Project"}, "ground_state": {"method": "r²SCAN+U", "program": "dft", "energy_above_hull_meV_per_atom": 0, "band_gap_eV": 2.62, "magnetic_order": "antiferromagnetic"}, "run_times": {"this_property": ["HSE06 single point with band energies (14 atoms, 3×3×3 k-mesh, bands at 5 k-points, spin-polarised): 36 s on 16 vCPUs (AMD EPYC)."]}}